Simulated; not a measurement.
{"material": "amorphous Y₀.₇Al₀.₃O₁.₅ on GaN", "family": "amorphous insulators on GaN and silicon carbide", "design": {"channel": "GaN", "host": "Y", "guest": "Al", "share": 0.3, "nitrogen": 0}, "what": "one periodic stack of amorphous Y₀.₇Al₀.₃O₁.₅ and GaN(0001), with two interfaces", "formula": "Al13Ga120Y31H18N120O75", "method": "Quenched from the melt with the learned potential PET-MAD, and partly relaxed in r²SCAN with the channel's inner planes held. The barriers use this stack's line-up, HSE06 edges for the channel, and dielectric-dependent PBE0 edges for the vibrating glass. The channel is two mirrored halves, whose backs are capped with hydrogen and face each other across a gap.", "check_against_measurements": {"summary": "Barriers for holes were compared with 18 photoemission values from three groups, mostly of simple oxides on GaN. A change of insulator within one group's values was 0.63 eV off, against 1.03 eV for predicting no change, but among the metal oxides alone it was hardly better than predicting no change. Barriers for electrons failed the same check (1.6 eV off, no better than no change), and oxynitrides, the interface's own dipole and the other properties are unchecked.", "properties": {"barrier for holes": {"bar": "missed, with an error in a change of 0.63 eV, where 0.5 was allowed and predicting no change gives 1.03", "least_change_taken_as_resolved": "0.65 eV"}}, "failed": {"barrier for electrons": "an error in a change of 1.63 eV, against a bar of 0.50 and 1.60 for predicting no change"}}, "known_limit": "Against 12 measured cases on GaN and SiC, ten of this method's conduction edges were within about 0.8 eV, as often high as low. MgO's was about 3 eV too low, and that of an oxide of Al and Ti 1.5 eV too high. So a change in the barrier for electrons between insulators was no better than predicting none.", "caveats": ["By our own rule, a cell is partly crystallised if its cations' strongest Bragg peak is over half a perfect crystal's. Glassy ones have 0.15 to 0.4 of it, and some lie between.", "The hybrid's gaps of these glasses can miss those of real films by about 2 eV either way. Silica's is 9.9 eV against a measured 8.9 (Afanas'ev and Stesmans, 2000), and MgO's barriers on GaN are 2.3 eV for holes and 0.1 for electrons, against a measured 1.2 and 2.8 (Supardan and colleagues, 2019)."], "quench_ps": 13.8, "partly_crystallised": false, "strongest_bragg_peak_of_the_cations": 0.264, "barriers_ev": {"electrons": 1.658, "holes": 1.072}, "r2scan_gap_at_one_k_point_ev": 2.212, "largest_force_left_ev_angstrom": 0.076, "structure_from_learned_potential": {"lattice_angstrom": [[9.567, 5.524, 0.0], [-9.567, 5.524, 0.0], [0.0, 0.0, 45.685]], "sites_fractional": [["Ga", 0.0009, 0.4989, 0.6161], ["Ga", 0.1725, 0.8413, 0.6157], ["Ga", 0.9964, 0.0025, 0.6135], ["Ga", 0.1675, 0.3359, 0.6143], ["Ga", 0.3405, 0.6729, 0.614], ["Ga", 0.3382, 0.1687, 0.6126], ["Ga", 0.5002, 0.5031, 0.6137], ["Ga", 0.6683, 0.8365, 0.6135], ["Ga", 0.4994, 0.002, 0.615], ["Ga", 0.6683, 0.3453, 0.6149], ["Ga", 0.8424, 0.6743, 0.615], ["Ga", 0.8346, 0.1701, 0.6129], ["N", 0.1683, 0.6706, 0.6022], ["N", 0.3361, 0.0016, 0.5998], ["N", 0.1685, 0.1681, 0.6007], ["N", 0.3336, 0.5036, 0.6001], ["N", 0.5037, 0.8399, 0.5995], ["N", 0.5011, 0.3375, 0.5992], ["N", 0.6709, 0.67, 0.6008], ["N", 0.8316, 0.0033, 0.5987], ["N", 0.6654, 0.1724, 0.6018], ["N", 0.839, 0.5054, 0.6006], ["N", 0.007, 0.8398, 0.6004], ["N", 0.0015, 0.3353, 0.5998], ["Ga", 0.1665, 0.6671, 0.5584], ["Ga", 0.3335, 0.9995, 0.5571], ["Ga", 0.1667, 0.1668, 0.5575], ["Ga", 0.3333, 0.5004, 0.5574], ["Ga", 0.5006, 0.8344, 0.5571], ["Ga", 0.5005, 0.334, 0.557], ["Ga", 0.6676, 0.6671, 0.5577], ["Ga", 0.8329, 0.0003, 0.5567], ["Ga", 0.666, 0.1673, 0.558], ["Ga", 0.8345, 0.5007, 0.5578], ["Ga", 0.0012, 0.834, 0.5576], ["Ga", 0.0005, 0.334, 0.5573], ["N", 0.0, 0.5, 0.5433], ["N", 0.1667, 0.8333, 0.5433], ["N", 0.0, 0.0, 0.5433], ["N", 0.1667, 0.3333, 0.5433], ["N", 0.3333, 0.6667, 0.5433], ["N", 0.3333, 0.1667, 0.5433], ["N", 0.5, 0.5, 0.5433], ["N", 0.6667, 0.8333, 0.5433], ["N", 0.5, 0.0, 0.5433], ["N", 0.6667, 0.3333, 0.5433], ["N", 0.8333, 0.6667, 0.5433], ["N", 0.8333, 0.1667, 0.5433], ["Ga", 0.0, 0.5, 0.5005], ["Ga", 0.1667, 0.8333, 0.5005], ["Ga", 0.0, 0.0, 0.5005], ["Ga", 0.1667, 0.3333, 0.5005], ["Ga", 0.3333, 0.6667, 0.5005], ["Ga", 0.3333, 0.1667, 0.5005], ["Ga", 0.5, 0.5, 0.5005], ["Ga", 0.6667, 0.8333, 0.5005], ["Ga", 0.5, 0.0, 0.5005], ["Ga", 0.6667, 0.3333, 0.5005], ["Ga", 0.8333, 0.6667, 0.5005], ["Ga", 0.8333, 0.1667, 0.5005], ["N", 0.1667, 0.6667, 0.4864], ["N", 0.3333, 1.0, 0.4864], ["N", 0.1667, 0.1667, 0.4864], ["N", 0.3333, 0.5, 0.4864], ["N", 0.5, 0.8333, 0.4864], ["N", 0.5, 0.3333, 0.4864], ["N", 0.6667, 0.6667, 0.4864], ["N", 0.8333, 1.0, 0.4864], ["N", 0.6667, 0.1667, 0.4864], ["N", 0.8333, 0.5, 0.4864], ["N", 0.0, 0.8333, 0.4864], ["N", 1.0, 0.3333, 0.4864], ["Ga", 0.1667, 0.6667, 0.4436], ["Ga", 0.3333, 1.0, 0.4436], ["Ga", 0.1667, 0.1667, 0.4436], ["Ga", 0.3333, 0.5, 0.4436], ["Ga", 0.5, 0.8333, 0.4436], ["Ga", 0.5, 0.3333, 0.4436], ["Ga", 0.6667, 0.6667, 0.4436], ["Ga", 0.8333, 1.0, 0.4436], ["Ga", 0.6667, 0.1667, 0.4436], ["Ga", 0.8333, 0.5, 0.4436], ["Ga", 0.0, 0.8333, 0.4436], ["Ga", 1.0, 0.3333, 0.4436], ["N", 0.0, 0.5, 0.4296], ["N", 0.1667, 0.8333, 0.4296], ["N", 0.0, 0.0, 0.4296], ["N", 0.1667, 0.3333, 0.4296], ["N", 0.3333, 0.6667, 0.4296], ["N", 0.3333, 0.1667, 0.4296], ["N", 0.5, 0.5, 0.4296], ["N", 0.6667, 0.8333, 0.4296], ["N", 0.5, 0.0, 0.4296], ["N", 0.6667, 0.3333, 0.4296], ["N", 0.8333, 0.6667, 0.4296], ["N", 0.8333, 0.1667, 0.4296], ["Ga", 0.0, 0.5, 0.3868], ["Ga", 0.1667, 0.8333, 0.3868], ["Ga", 0.0, 0.0, 0.3868], ["Ga", 0.1667, 0.3333, 0.3868], ["Ga", 0.3333, 0.6667, 0.3868], ["Ga", 0.3333, 0.1667, 0.3868], ["Ga", 0.5, 0.5, 0.3868], ["Ga", 0.6667, 0.8333, 0.3868], ["Ga", 0.5, 0.0, 0.3868], ["Ga", 0.6667, 0.3333, 0.3868], ["Ga", 0.8333, 0.6667, 0.3868], ["Ga", 0.8333, 0.1667, 0.3868], ["N", 0.1667, 0.6667, 0.3727], ["N", 0.3333, 1.0, 0.3727], ["N", 0.1667, 0.1667, 0.3727], ["N", 0.3333, 0.5, 0.3727], ["N", 0.5, 0.8333, 0.3727], ["N", 0.5, 0.3333, 0.3727], ["N", 0.6667, 0.6667, 0.3727], ["N", 0.8333, 1.0, 0.3727], ["N", 0.6667, 0.1667, 0.3727], ["N", 0.8333, 0.5, 0.3727], ["N", 0.0, 0.8333, 0.3727], ["N", 1.0, 0.3333, 0.3727], ["H", 0.3333, 1.0, 0.3504], ["H", 0.1667, 0.1667, 0.3504], ["H", 0.3333, 0.5, 0.3504], ["H", 0.5, 0.8333, 0.3504], ["H", 0.6667, 0.6667, 0.3504], ["H", 0.6667, 0.1667, 0.3504], ["H", 0.8333, 0.5, 0.3504], ["H", 0.0, 0.8333, 0.3504], ["H", 1.0, 0.3333, 0.3504], ["Ga", 0.9982, 0.4994, 0.0017], ["Ga", 0.1548, 0.8241, 0.9997], ["Ga", 0.0024, 0.0022, 0.003], ["Ga", 0.1635, 0.332, 0.001], ["Ga", 0.3345, 0.6684, 0.9986], ["Ga", 0.3302, 0.1679, 0.0008], ["Ga", 0.5019, 0.4993, 0.9993], ["Ga", 0.6743, 0.8382, 0.9994], ["Ga", 0.5088, 0.0049, 0.9994], ["Ga", 0.6684, 0.3326, 0.9992], ["Ga", 0.8276, 0.6611, 0.0013], ["Ga", 0.8346, 0.169, 0.0015], ["N", 0.1677, 0.6657, 0.0143], ["N", 0.3306, 0.9955, 0.0112], ["N", 0.1671, 0.1692, 0.016], ["N", 0.3338, 0.5002, 0.0126], ["N", 0.5038, 0.8346, 0.0128], ["N", 0.5015, 0.3331, 0.0137], ["N", 0.6645, 0.6674, 0.0143], ["N", 0.8349, 0.0031, 0.0149], ["N", 0.6676, 0.1681, 0.0151], ["N", 0.8311, 0.4974, 0.0151], ["N", 0.995, 0.8301, 0.0146], ["N", 0.0007, 0.3351, 0.0152], ["Ga", 0.1672, 0.6665, 0.0569], ["Ga", 0.3332, 0.9992, 0.0559], ["Ga", 0.1671, 0.1676, 0.0579], ["Ga", 0.3338, 0.5003, 0.0562], ["Ga", 0.5008, 0.8335, 0.0561], ["Ga", 0.5009, 0.3338, 0.0565], ["Ga", 0.6662, 0.6669, 0.0568], ["Ga", 0.833, 0.0002, 0.0573], ["Ga", 0.6667, 0.1671, 0.0572], ["Ga", 0.8326, 0.4991, 0.0573], ["Ga", 0.9995, 0.8325, 0.0573], ["Ga", 0.0002, 0.3335, 0.0574], ["N", 0.0, 0.5, 0.0709], ["N", 0.1667, 0.8333, 0.0709], ["N", 0.0, 0.0, 0.0709], ["N", 0.1667, 0.3333, 0.0709], ["N", 0.3333, 0.6667, 0.0709], ["N", 0.3333, 0.1667, 0.0709], ["N", 0.5, 0.5, 0.0709], ["N", 0.6667, 0.8333, 0.0709], ["N", 0.5, 0.0, 0.0709], ["N", 0.6667, 0.3333, 0.0709], ["N", 0.8333, 0.6667, 0.0709], ["N", 0.8333, 0.1667, 0.0709], ["Ga", 0.0, 0.5, 0.1137], ["Ga", 0.1667, 0.8333, 0.1137], ["Ga", 0.0, 0.0, 0.1137], ["Ga", 0.1667, 0.3333, 0.1137], ["Ga", 0.3333, 0.6667, 0.1137], ["Ga", 0.3333, 0.1667, 0.1137], ["Ga", 0.5, 0.5, 0.1137], ["Ga", 0.6667, 0.8333, 0.1137], ["Ga", 0.5, 0.0, 0.1137], ["Ga", 0.6667, 0.3333, 0.1137], ["Ga", 0.8333, 0.6667, 0.1137], ["Ga", 0.8333, 0.1667, 0.1137], ["N", 0.1667, 0.6667, 0.1277], ["N", 0.3333, 1.0, 0.1277], ["N", 0.1667, 0.1667, 0.1277], ["N", 0.3333, 0.5, 0.1277], ["N", 0.5, 0.8333, 0.1277], ["N", 0.5, 0.3333, 0.1277], ["N", 0.6667, 0.6667, 0.1277], ["N", 0.8333, 1.0, 0.1277], ["N", 0.6667, 0.1667, 0.1277], ["N", 0.8333, 0.5, 0.1277], ["N", 0.0, 0.8333, 0.1277], ["N", 1.0, 0.3333, 0.1277], ["Ga", 0.1667, 0.6667, 0.1705], ["Ga", 0.3333, 1.0, 0.1705], ["Ga", 0.1667, 0.1667, 0.1705], ["Ga", 0.3333, 0.5, 0.1705], ["Ga", 0.5, 0.8333, 0.1705], ["Ga", 0.5, 0.3333, 0.1705], ["Ga", 0.6667, 0.6667, 0.1705], ["Ga", 0.8333, 1.0, 0.1705], ["Ga", 0.6667, 0.1667, 0.1705], ["Ga", 0.8333, 0.5, 0.1705], ["Ga", 0.0, 0.8333, 0.1705], ["Ga", 1.0, 0.3333, 0.1705], ["N", 0.0, 0.5, 0.1846], ["N", 0.1667, 0.8333, 0.1846], ["N", 0.0, 0.0, 0.1846], ["N", 0.1667, 0.3333, 0.1846], ["N", 0.3333, 0.6667, 0.1846], ["N", 0.3333, 0.1667, 0.1846], ["N", 0.5, 0.5, 0.1846], ["N", 0.6667, 0.8333, 0.1846], ["N", 0.5, 0.0, 0.1846], ["N", 0.6667, 0.3333, 0.1846], ["N", 0.8333, 0.6667, 0.1846], ["N", 0.8333, 0.1667, 0.1846], ["Ga", 0.0, 0.5, 0.2274], ["Ga", 0.1667, 0.8333, 0.2274], ["Ga", 0.0, 0.0, 0.2274], ["Ga", 0.1667, 0.3333, 0.2274], ["Ga", 0.3333, 0.6667, 0.2274], ["Ga", 0.3333, 0.1667, 0.2274], ["Ga", 0.5, 0.5, 0.2274], ["Ga", 0.6667, 0.8333, 0.2274], ["Ga", 0.5, 0.0, 0.2274], ["Ga", 0.6667, 0.3333, 0.2274], ["Ga", 0.8333, 0.6667, 0.2274], ["Ga", 0.8333, 0.1667, 0.2274], ["N", 0.1667, 0.6667, 0.2414], ["N", 0.3333, 1.0, 0.2414], ["N", 0.1667, 0.1667, 0.2414], ["N", 0.3333, 0.5, 0.2414], ["N", 0.5, 0.8333, 0.2414], ["N", 0.5, 0.3333, 0.2414], ["N", 0.6667, 0.6667, 0.2414], ["N", 0.8333, 1.0, 0.2414], ["N", 0.6667, 0.1667, 0.2414], ["N", 0.8333, 0.5, 0.2414], ["N", 0.0, 0.8333, 0.2414], ["N", 1.0, 0.3333, 0.2414], ["H", 0.3333, 1.0, 0.2637], ["H", 0.1667, 0.1667, 0.2637], ["H", 0.3333, 0.5, 0.2637], ["H", 0.5, 0.8333, 0.2637], ["H", 0.6667, 0.6667, 0.2637], ["H", 0.6667, 0.1667, 0.2637], ["H", 0.8333, 0.5, 0.2637], ["H", 0.0, 0.8333, 0.2637], ["H", 1.0, 0.3333, 0.2637], ["O", 0.6613, 0.8557, 0.654], ["O", 0.0118, 0.0531, 0.7621], ["Y", 0.0948, 0.48, 0.8074], ["Y", 0.3956, 0.4065, 0.8648], ["O", 0.0054, 0.428, 0.8558], ["Y", 0.5098, 0.7599, 0.8698], ["O", 0.9765, 0.4906, 0.9611], ["O", 0.1695, 0.2255, 0.8586], ["Al", 0.6858, 0.1781, 0.9396], ["O", 0.4885, 0.1289, 0.7086], ["O", 0.0174, 0.0929, 0.914], ["O", 0.5231, 0.5164, 0.9586], ["Al", 0.1627, 0.1857, 0.943], ["O", 0.1102, 0.4446, 0.9143], ["Al", 0.341, 0.03, 0.6776], ["O", 0.3353, 0.227, 0.7671], ["Al", 0.3616, 0.1248, 0.8226], ["O", 0.3606, 0.1019, 0.8612], ["Y", 0.3309, 0.8682, 0.9398], ["O", 0.0547, 0.7964, 0.7706], ["Y", 0.6977, 0.1131, 0.8144], ["O", 0.0519, 0.7138, 0.7108], ["O", 0.1643, 0.708, 0.8321], ["O", 0.9492, 0.9819, 0.6522], ["O", 0.3613, 0.164, 0.653], ["O", 0.5741, 0.1662, 0.9075], ["O", 0.8775, 0.1142, 0.8459], ["Y", 0.0378, 0.1431, 0.8052], ["O", 0.8644, 0.6893, 0.655], ["O", 0.9845, 0.5255, 0.7712], ["O", 0.2966, 0.3051, 0.9135], ["O", 0.1696, 0.3259, 0.6546], ["Y", 0.6758, 0.2057, 0.6791], ["O", 0.8405, 0.9, 0.8121], ["Y", 0.8173, 0.9664, 0.7376], ["Al", 0.893, 0.9427, 0.9371], ["Y", 0.0154, 0.2637, 0.8804], ["O", 0.7209, 0.4674, 0.719], ["O", 0.6544, 0.3048, 0.959], ["O", 0.4327, 0.3142, 0.8221], ["Al", 0.5117, 0.851, 0.6736], ["O", 0.0271, 0.0251, 0.9634], ["Y", 0.7531, 0.6722, 0.8788], ["O", 0.9399, 0.0893, 0.7005], ["O", 0.218, 0.0398, 0.7036], ["O", 0.5876, 0.7935, 0.7538], ["Y", 0.9814, 0.7791, 0.8161], ["Y", 0.4037, 0.5963, 0.7378], ["O", 0.3119, 0.1968, 0.9621], ["Al", 0.9801, 0.3496, 0.942], ["Y", 0.1799, 0.6641, 0.6784], ["Y", 0.6236, 0.724, 0.7981], ["O", 0.3939, 0.7819, 0.7072], ["O", 0.4876, 0.5142, 0.7754], ["Al", 0.6782, 0.676, 0.942], ["Al", 0.422, 0.0406, 0.8891], ["O", 0.213, 0.3631, 0.804], ["O", 0.7779, 0.6463, 0.7901], ["Y", 0.4919, 0.3062, 0.9307], ["Y", 0.1861, 0.0117, 0.7549], ["O", 0.3163, 0.5576, 0.8773], ["Al", 0.8457, 0.9438, 0.8493], ["Y", 0.3517, 0.8362, 0.8049], ["O", 0.1345, 0.3218, 0.9598], ["Y", 0.3284, 0.3133, 0.6767], ["Y", 0.3329, 0.52, 0.9286], ["Y", 0.8625, 0.6472, 0.746], ["O", 0.8364, 0.2836, 0.711], ["O", 0.9645, 0.8827, 0.8597], ["O", 0.6625, 0.3299, 0.7742], ["Y", 0.1643, 0.6858, 0.7468], ["O", 0.6753, 0.3718, 0.655], ["O", 0.2891, 0.6378, 0.7784], ["O", 0.6624, 0.9789, 0.698], ["O", 0.8438, 0.7844, 0.92], ["Y", 0.6826, 0.5534, 0.6797], ["O", 0.7065, 0.0785, 0.7646], ["Al", 0.3591, 0.3608, 0.7912], ["O", 0.701, 0.2831, 0.8387], ["O", 0.3921, 0.8635, 0.8919], ["O", 0.1745, 0.5112, 0.7151], ["O", 0.5348, 0.0191, 0.9585], ["O", 0.0208, 0.4836, 0.656], ["O", 0.3692, 0.7072, 0.6535], ["O", 0.1822, 0.0251, 0.8118], ["O", 0.5583, 0.6475, 0.9111], ["O", 0.9279, 0.2667, 0.7959], ["O", 0.8279, 0.7838, 0.7163], ["O", 0.197, 0.8676, 0.6581], ["Y", 0.1349, 0.6149, 0.8782], ["O", 0.831, 0.1641, 0.6539], ["Y", 0.0177, 0.3198, 0.6871], ["Y", 0.0096, 0.8708, 0.6841], ["O", 0.4856, 0.9962, 0.6579], ["O", 0.5457, 0.8565, 0.8243], ["O", 0.7259, 0.8648, 0.8763], ["O", 0.8414, 0.2711, 0.9131], ["O", 0.3287, 0.9054, 0.7598], ["Y", 0.1513, 0.0447, 0.8808], ["Al", 0.816, 0.0084, 0.6706], ["Al", 0.9592, 0.6323, 0.9439], ["O", 0.4926, 0.4888, 0.6537], ["O", 0.837, 0.5821, 0.8465], ["O", 0.958, 0.6019, 0.9059], ["O", 0.8087, 0.6268, 0.9612], ["O", 0.6035, 0.4323, 0.8902], ["O", 0.7282, 0.8438, 0.96], ["Y", 0.7798, 0.3853, 0.8789], ["O", 0.4692, 0.0607, 0.8111], ["O", 0.1173, 0.7794, 0.9594], ["Y", 0.8357, 0.3136, 0.7566], ["O", 0.5674, 0.6057, 0.8436], ["Y", 0.6729, 0.4414, 0.814], ["Y", 0.5218, 0.9658, 0.7365], ["Y", 0.5229, 0.3187, 0.7389], ["O", 0.4502, 0.4454, 0.7133], ["O", 0.2864, 0.0155, 0.9143], ["O", 0.3361, 0.6822, 0.9581], ["O", 0.8367, 0.1911, 0.9616]]}, "structure_after_r2scan": {"lattice_angstrom": [[9.567, 5.524, 0.0], [-9.567, 5.524, 0.0], [0.0, 0.0, 45.685]], "sites_fractional": [["Ga", 0.0004, 0.4967, 0.616], ["Ga", 0.1713, 0.839, 0.6157], ["Ga", 0.9952, 0.0001, 0.6135], ["Ga", 0.1664, 0.3335, 0.6141], ["Ga", 0.3393, 0.6709, 0.6137], ["Ga", 0.3372, 0.1663, 0.6128], ["Ga", 0.5, 0.5013, 0.6136], ["Ga", 0.6672, 0.8346, 0.6133], ["Ga", 0.4983, 0.9997, 0.6149], ["Ga", 0.6676, 0.3425, 0.6149], ["Ga", 0.8412, 0.6719, 0.6149], ["Ga", 0.8336, 0.1679, 0.6129], ["N", 0.1674, 0.6688, 0.6019], ["N", 0.3354, 0.9997, 0.5998], ["N", 0.1678, 0.166, 0.6006], ["N", 0.3332, 0.5016, 0.6001], ["N", 0.5029, 0.8383, 0.5993], ["N", 0.5004, 0.3352, 0.5993], ["N", 0.6703, 0.6685, 0.6007], ["N", 0.831, 0.0017, 0.5986], ["N", 0.6647, 0.1702, 0.6017], ["N", 0.8382, 0.5033, 0.6006], ["N", 0.0061, 0.8379, 0.6003], ["N", 0.0007, 0.3331, 0.5998], ["Ga", 0.1663, 0.667, 0.5584], ["Ga", 0.3334, 0.9994, 0.5573], ["Ga", 0.1666, 0.1665, 0.5577], ["Ga", 0.3332, 0.5002, 0.5575], ["Ga", 0.5005, 0.8344, 0.5571], ["Ga", 0.5005, 0.3338, 0.5571], ["Ga", 0.6675, 0.6669, 0.5577], ["Ga", 0.8329, 0.0002, 0.5568], ["Ga", 0.6658, 0.1671, 0.5581], ["Ga", 0.8344, 0.5006, 0.5579], ["Ga", 0.0011, 0.8338, 0.5577], ["Ga", 0.0004, 0.3338, 0.5574], ["N", 0.0, 0.5, 0.5433], ["N", 0.1667, 0.8333, 0.5433], ["N", 0.0, 0.0, 0.5433], ["N", 0.1667, 0.3333, 0.5433], ["N", 0.3333, 0.6667, 0.5433], ["N", 0.3333, 0.1667, 0.5433], ["N", 0.5, 0.5, 0.5433], ["N", 0.6667, 0.8333, 0.5433], ["N", 0.5, 0.0, 0.5433], ["N", 0.6667, 0.3333, 0.5433], ["N", 0.8333, 0.6667, 0.5433], ["N", 0.8333, 0.1667, 0.5433], ["Ga", 0.0, 0.5, 0.5005], ["Ga", 0.1667, 0.8333, 0.5005], ["Ga", 0.0, 0.0, 0.5005], ["Ga", 0.1667, 0.3333, 0.5005], ["Ga", 0.3333, 0.6667, 0.5005], ["Ga", 0.3333, 0.1667, 0.5005], ["Ga", 0.5, 0.5, 0.5005], ["Ga", 0.6667, 0.8333, 0.5005], ["Ga", 0.5, 0.0, 0.5005], ["Ga", 0.6667, 0.3333, 0.5005], ["Ga", 0.8333, 0.6667, 0.5005], ["Ga", 0.8333, 0.1667, 0.5005], ["N", 0.1667, 0.6667, 0.4864], ["N", 0.3333, 1.0, 0.4864], ["N", 0.1667, 0.1667, 0.4864], ["N", 0.3333, 0.5, 0.4864], ["N", 0.5, 0.8333, 0.4864], ["N", 0.5, 0.3333, 0.4864], ["N", 0.6667, 0.6667, 0.4864], ["N", 0.8333, 1.0, 0.4864], ["N", 0.6667, 0.1667, 0.4864], ["N", 0.8333, 0.5, 0.4864], ["N", 0.0, 0.8333, 0.4864], ["N", 1.0, 0.3333, 0.4864], ["Ga", 0.1667, 0.6667, 0.4436], ["Ga", 0.3333, 1.0, 0.4436], ["Ga", 0.1667, 0.1667, 0.4436], ["Ga", 0.3333, 0.5, 0.4436], ["Ga", 0.5, 0.8333, 0.4436], ["Ga", 0.5, 0.3333, 0.4436], ["Ga", 0.6667, 0.6667, 0.4436], ["Ga", 0.8333, 1.0, 0.4436], ["Ga", 0.6667, 0.1667, 0.4436], ["Ga", 0.8333, 0.5, 0.4436], ["Ga", 0.0, 0.8333, 0.4436], ["Ga", 1.0, 0.3333, 0.4436], ["N", 0.0, 0.5, 0.4296], ["N", 0.1667, 0.8333, 0.4296], ["N", 0.0, 0.0, 0.4296], ["N", 0.1667, 0.3333, 0.4296], ["N", 0.3333, 0.6667, 0.4296], ["N", 0.3333, 0.1667, 0.4296], ["N", 0.5, 0.5, 0.4296], ["N", 0.6667, 0.8333, 0.4296], ["N", 0.5, 0.0, 0.4296], ["N", 0.6667, 0.3333, 0.4296], ["N", 0.8333, 0.6667, 0.4296], ["N", 0.8333, 0.1667, 0.4296], ["Ga", 0.0, 0.5, 0.3868], ["Ga", 0.1667, 0.8333, 0.3868], ["Ga", 0.0, 0.0, 0.3868], ["Ga", 0.1667, 0.3333, 0.3868], ["Ga", 0.3333, 0.6667, 0.3868], ["Ga", 0.3333, 0.1667, 0.3868], ["Ga", 0.5, 0.5, 0.3868], ["Ga", 0.6667, 0.8333, 0.3868], ["Ga", 0.5, 0.0, 0.3868], ["Ga", 0.6667, 0.3333, 0.3868], ["Ga", 0.8333, 0.6667, 0.3868], ["Ga", 0.8333, 0.1667, 0.3868], ["N", 0.1667, 0.6667, 0.3727], ["N", 0.3333, 1.0, 0.3727], ["N", 0.1667, 0.1667, 0.3727], ["N", 0.3333, 0.5, 0.3727], ["N", 0.5, 0.8333, 0.3727], ["N", 0.5, 0.3333, 0.3727], ["N", 0.6667, 0.6667, 0.3727], ["N", 0.8333, 1.0, 0.3727], ["N", 0.6667, 0.1667, 0.3727], ["N", 0.8333, 0.5, 0.3727], ["N", 0.0, 0.8333, 0.3727], ["N", 1.0, 0.3333, 0.3727], ["H", 0.3333, 1.0, 0.3504], ["H", 0.1667, 0.1667, 0.3504], ["H", 0.3333, 0.5, 0.3504], ["H", 0.5, 0.8333, 0.3504], ["H", 0.6667, 0.6667, 0.3504], ["H", 0.6667, 0.1667, 0.3504], ["H", 0.8333, 0.5, 0.3504], ["H", 0.0, 0.8333, 0.3504], ["H", 1.0, 0.3333, 0.3504], ["Ga", 0.9971, 0.4978, 0.0014], ["Ga", 0.1534, 0.8227, 0.9992], ["Ga", 0.0011, 0.0005, 0.0028], ["Ga", 0.1618, 0.3299, 0.0008], ["Ga", 0.3332, 0.6665, 0.9983], ["Ga", 0.329, 0.1667, 0.0006], ["Ga", 0.5005, 0.4976, 0.9991], ["Ga", 0.6729, 0.8363, 0.9992], ["Ga", 0.5079, 0.0034, 0.9991], ["Ga", 0.6669, 0.3306, 0.9986], ["Ga", 0.8261, 0.659, 0.001], ["Ga", 0.8333, 0.1676, 0.0013], ["N", 0.1665, 0.6645, 0.014], ["N", 0.3296, 0.9941, 0.011], ["N", 0.1656, 0.1677, 0.016], ["N", 0.3324, 0.4984, 0.0125], ["N", 0.5028, 0.8331, 0.0126], ["N", 0.5009, 0.3318, 0.0136], ["N", 0.6637, 0.666, 0.0141], ["N", 0.8338, 0.0016, 0.0147], ["N", 0.6665, 0.1668, 0.0149], ["N", 0.83, 0.4956, 0.0148], ["N", 0.9939, 0.8285, 0.0144], ["N", 0.9995, 0.3337, 0.0151], ["Ga", 0.1671, 0.6664, 0.0566], ["Ga", 0.3329, 0.9988, 0.0557], ["Ga", 0.1669, 0.1675, 0.0578], ["Ga", 0.3335, 0.5001, 0.056], ["Ga", 0.5006, 0.8333, 0.056], ["Ga", 0.5009, 0.3337, 0.0563], ["Ga", 0.6662, 0.6667, 0.0567], ["Ga", 0.8328, 0.0001, 0.0571], ["Ga", 0.6665, 0.1671, 0.057], ["Ga", 0.8324, 0.4988, 0.0571], ["Ga", 0.9992, 0.8322, 0.0571], ["Ga", 0.0, 0.3335, 0.0573], ["N", 0.0, 0.5, 0.0709], ["N", 0.1667, 0.8333, 0.0709], ["N", 0.0, 0.0, 0.0709], ["N", 0.1667, 0.3333, 0.0709], ["N", 0.3333, 0.6667, 0.0709], ["N", 0.3333, 0.1667, 0.0709], ["N", 0.5, 0.5, 0.0709], ["N", 0.6667, 0.8333, 0.0709], ["N", 0.5, 0.0, 0.0709], ["N", 0.6667, 0.3333, 0.0709], ["N", 0.8333, 0.6667, 0.0709], ["N", 0.8333, 0.1667, 0.0709], ["Ga", 0.0, 0.5, 0.1137], ["Ga", 0.1667, 0.8333, 0.1137], ["Ga", 0.0, 0.0, 0.1137], ["Ga", 0.1667, 0.3333, 0.1137], ["Ga", 0.3333, 0.6667, 0.1137], ["Ga", 0.3333, 0.1667, 0.1137], ["Ga", 0.5, 0.5, 0.1137], ["Ga", 0.6667, 0.8333, 0.1137], ["Ga", 0.5, 0.0, 0.1137], ["Ga", 0.6667, 0.3333, 0.1137], ["Ga", 0.8333, 0.6667, 0.1137], ["Ga", 0.8333, 0.1667, 0.1137], ["N", 0.1667, 0.6667, 0.1277], ["N", 0.3333, 1.0, 0.1277], ["N", 0.1667, 0.1667, 0.1277], ["N", 0.3333, 0.5, 0.1277], ["N", 0.5, 0.8333, 0.1277], ["N", 0.5, 0.3333, 0.1277], ["N", 0.6667, 0.6667, 0.1277], ["N", 0.8333, 1.0, 0.1277], ["N", 0.6667, 0.1667, 0.1277], ["N", 0.8333, 0.5, 0.1277], ["N", 0.0, 0.8333, 0.1277], ["N", 1.0, 0.3333, 0.1277], ["Ga", 0.1667, 0.6667, 0.1705], ["Ga", 0.3333, 1.0, 0.1705], ["Ga", 0.1667, 0.1667, 0.1705], ["Ga", 0.3333, 0.5, 0.1705], ["Ga", 0.5, 0.8333, 0.1705], ["Ga", 0.5, 0.3333, 0.1705], ["Ga", 0.6667, 0.6667, 0.1705], ["Ga", 0.8333, 1.0, 0.1705], ["Ga", 0.6667, 0.1667, 0.1705], ["Ga", 0.8333, 0.5, 0.1705], ["Ga", 0.0, 0.8333, 0.1705], ["Ga", 1.0, 0.3333, 0.1705], ["N", 0.0, 0.5, 0.1846], ["N", 0.1667, 0.8333, 0.1846], ["N", 0.0, 0.0, 0.1846], ["N", 0.1667, 0.3333, 0.1846], ["N", 0.3333, 0.6667, 0.1846], ["N", 0.3333, 0.1667, 0.1846], ["N", 0.5, 0.5, 0.1846], ["N", 0.6667, 0.8333, 0.1846], ["N", 0.5, 0.0, 0.1846], ["N", 0.6667, 0.3333, 0.1846], ["N", 0.8333, 0.6667, 0.1846], ["N", 0.8333, 0.1667, 0.1846], ["Ga", 0.0, 0.5, 0.2274], ["Ga", 0.1667, 0.8333, 0.2274], ["Ga", 0.0, 0.0, 0.2274], ["Ga", 0.1667, 0.3333, 0.2274], ["Ga", 0.3333, 0.6667, 0.2274], ["Ga", 0.3333, 0.1667, 0.2274], ["Ga", 0.5, 0.5, 0.2274], ["Ga", 0.6667, 0.8333, 0.2274], ["Ga", 0.5, 0.0, 0.2274], ["Ga", 0.6667, 0.3333, 0.2274], ["Ga", 0.8333, 0.6667, 0.2274], ["Ga", 0.8333, 0.1667, 0.2274], ["N", 0.1667, 0.6667, 0.2414], ["N", 0.3333, 1.0, 0.2414], ["N", 0.1667, 0.1667, 0.2414], ["N", 0.3333, 0.5, 0.2414], ["N", 0.5, 0.8333, 0.2414], ["N", 0.5, 0.3333, 0.2414], ["N", 0.6667, 0.6667, 0.2414], ["N", 0.8333, 1.0, 0.2414], ["N", 0.6667, 0.1667, 0.2414], ["N", 0.8333, 0.5, 0.2414], ["N", 0.0, 0.8333, 0.2414], ["N", 1.0, 0.3333, 0.2414], ["H", 0.3333, 1.0, 0.2637], ["H", 0.1667, 0.1667, 0.2637], ["H", 0.3333, 0.5, 0.2637], ["H", 0.5, 0.8333, 0.2637], ["H", 0.6667, 0.6667, 0.2637], ["H", 0.6667, 0.1667, 0.2637], ["H", 0.8333, 0.5, 0.2637], ["H", 0.0, 0.8333, 0.2637], ["H", 1.0, 0.3333, 0.2637], ["O", 0.6578, 0.8537, 0.6535], ["O", 0.0028, 0.0399, 0.7621], ["Y", 0.0863, 0.4702, 0.8073], ["Y", 0.3894, 0.3977, 0.8646], ["O", 0.9993, 0.4193, 0.8555], ["Y", 0.5034, 0.7511, 0.8695], ["O", 0.9748, 0.4876, 0.9608], ["O", 0.1651, 0.2166, 0.8583], ["Al", 0.6841, 0.1735, 0.9394], ["O", 0.4841, 0.1222, 0.7085], ["O", 0.0124, 0.0872, 0.914], ["O", 0.5196, 0.5128, 0.9584], ["Al", 0.1579, 0.1812, 0.9431], ["O", 0.1073, 0.4394, 0.9139], ["Al", 0.3371, 0.0254, 0.6777], ["O", 0.3254, 0.2205, 0.766], ["Al", 0.3542, 0.1152, 0.8225], ["O", 0.3538, 0.0928, 0.861], ["Y", 0.3297, 0.8637, 0.9396], ["O", 0.0476, 0.7852, 0.7706], ["Y", 0.6902, 0.1041, 0.8144], ["O", 0.0452, 0.7042, 0.7105], ["O", 0.156, 0.6979, 0.8319], ["O", 0.9447, 0.975, 0.652], ["O", 0.3558, 0.1595, 0.6533], ["O", 0.5744, 0.1597, 0.9066], ["O", 0.8744, 0.1068, 0.8458], ["Y", 0.0293, 0.1331, 0.8049], ["O", 0.8617, 0.6837, 0.6547], ["O", 0.9762, 0.5154, 0.7709], ["O", 0.2899, 0.2968, 0.9131], ["O", 0.1672, 0.3201, 0.6543], ["Y", 0.6727, 0.1996, 0.6797], ["O", 0.8318, 0.8904, 0.8121], ["Y", 0.81, 0.9572, 0.7374], ["Al", 0.8885, 0.9371, 0.9372], ["Y", 0.012, 0.2567, 0.8802], ["O", 0.7162, 0.4557, 0.719], ["O", 0.65, 0.2995, 0.9585], ["O", 0.4237, 0.3036, 0.8215], ["Al", 0.5079, 0.8468, 0.6733], ["O", 0.0235, 0.0202, 0.9632], ["Y", 0.7462, 0.6634, 0.8787], ["O", 0.9352, 0.0805, 0.7005], ["O", 0.2129, 0.0282, 0.7041], ["O", 0.5813, 0.7848, 0.7534], ["Y", 0.9734, 0.769, 0.8161], ["Y", 0.3977, 0.5878, 0.738], ["O", 0.3079, 0.1953, 0.9621], ["Al", 0.9779, 0.3462, 0.9417], ["Y", 0.1778, 0.6595, 0.6787], ["Y", 0.6164, 0.7159, 0.7981], ["O", 0.3897, 0.7767, 0.7065], ["O", 0.4796, 0.5049, 0.7755], ["Al", 0.674, 0.6708, 0.9417], ["Al", 0.4197, 0.035, 0.8888], ["O", 0.2037, 0.3529, 0.8034], ["O", 0.7703, 0.6372, 0.79], ["Y", 0.4843, 0.2939, 0.9299], ["Y", 0.1794, 0.0019, 0.7552], ["O", 0.311, 0.5486, 0.877], ["Al", 0.8415, 0.9364, 0.8492], ["Y", 0.3428, 0.8268, 0.805], ["O", 0.1305, 0.3178, 0.9596], ["Y", 0.3292, 0.3144, 0.6766], ["Y", 0.3302, 0.5135, 0.9285], ["Y", 0.8554, 0.6372, 0.7461], ["O", 0.8346, 0.2763, 0.7111], ["O", 0.9622, 0.8784, 0.8593], ["O", 0.6541, 0.3224, 0.7744], ["Y", 0.1567, 0.6766, 0.7471], ["O", 0.673, 0.3649, 0.6549], ["O", 0.2811, 0.6284, 0.7785], ["O", 0.6581, 0.9735, 0.6978], ["O", 0.8383, 0.7797, 0.9196], ["Y", 0.6826, 0.5476, 0.6801], ["O", 0.6988, 0.0689, 0.7646], ["Al", 0.3503, 0.3509, 0.791], ["O", 0.6949, 0.275, 0.8385], ["O", 0.3852, 0.8563, 0.8915], ["O", 0.1732, 0.5047, 0.7146], ["O", 0.533, 0.0152, 0.9582], ["O", 0.0209, 0.4795, 0.6557], ["O", 0.3663, 0.7032, 0.6531], ["O", 0.1773, 0.0169, 0.8106], ["O", 0.5535, 0.6389, 0.9105], ["O", 0.9191, 0.2567, 0.7956], ["O", 0.8207, 0.7726, 0.7157], ["O", 0.1936, 0.8628, 0.6577], ["Y", 0.1303, 0.6062, 0.8779], ["O", 0.8281, 0.1593, 0.6538], ["Y", 0.0155, 0.3147, 0.687], ["Y", 0.0054, 0.864, 0.6844], ["O", 0.4824, 0.9924, 0.6576], ["O", 0.5366, 0.8466, 0.8241], ["O", 0.7188, 0.8543, 0.8753], ["O", 0.8394, 0.2665, 0.9129], ["O", 0.3212, 0.8949, 0.7595], ["Y", 0.1473, 0.0391, 0.8814], ["Al", 0.8127, 0.0032, 0.6706], ["Al", 0.9574, 0.6289, 0.9436], ["O", 0.4945, 0.4863, 0.6534], ["O", 0.8307, 0.5735, 0.8464], ["O", 0.9557, 0.5977, 0.9057], ["O", 0.8069, 0.6241, 0.9609], ["O", 0.596, 0.4219, 0.8894], ["O", 0.7232, 0.8395, 0.9595], ["Y", 0.7755, 0.3783, 0.8785], ["O", 0.4619, 0.052, 0.8106], ["O", 0.1159, 0.777, 0.9589], ["Y", 0.826, 0.3039, 0.7567], ["O", 0.5613, 0.5955, 0.8432], ["Y", 0.6639, 0.4337, 0.8145], ["Y", 0.5151, 0.9568, 0.7365], ["Y", 0.5161, 0.3115, 0.7391], ["O", 0.4499, 0.4426, 0.7133], ["O", 0.2912, 0.0185, 0.9149], ["O", 0.3335, 0.6772, 0.9578], ["O", 0.8343, 0.1878, 0.9614]]}, "definitions": "The barrier for holes is the channel's valence edge less the insulator's, and that for electrons is the insulator's conduction edge less the channel's. By our own rule, the glass's valence edge passes over one filled level for every 20 anions, which in oxides usually puts it 0.2 to 0.7 eV under the highest, and with nitrogen can put it further. Its conduction edge passes over up to as many empty levels that are spread over fewer than ten atoms.", "run_times": ["r²SCAN and HSE06 on the channel's crystal (4 atoms): 11 s on 16 vCPUs (Intel Xeon).", "melt, quench and vibrations of the glass with PET-MAD, 6 runs (100 atoms): 963 to 3,438 s each on 4 vCPUs (AMD EPYC, Intel Xeon).", "r²SCAN relaxation of the glass in the DFT code, 6 runs (100 atoms): 77 to 180 s each on 16 vCPUs (AMD EPYC, Intel Xeon).", "levels of the glass in the DFT code, once with HSE06 and twice with dielectric-dependent PBE0, 6 runs (100 atoms): 174 to 291 s each on 16 vCPUs (AMD EPYC, Intel Xeon).", "melt and quench of the insulator on the channel with PET-MAD, 10 runs (287 atoms): 664 to 2,624 s each on 16 vCPUs (AMD EPYC, Intel Xeon).", "r²SCAN relaxation of the stack in the DFT code, 10 runs (377 atoms): 373 to 701 s each on 16 vCPUs (AMD EPYC, Intel Xeon)."]}